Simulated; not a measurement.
{"formula": "C24H46Cl2P2Pd", "space_group": "P-1", "property": "band gap", "method": {"name": "HSE06, without phonons or spin–orbit coupling, but for the values that name the coupling", "program": "dft", "known_error": "In our tests on crystals of molecules or rare-gas atoms, HSE06's gap was 2 to 4.6 eV narrower than our G₀W₀'s and 3.8 narrower than one measured band gap, though 0.3 above one edge of absorption."}, "notes": ["If this gap lies between the filled and the empty d levels of Pd, excitations within that shell can absorb light far below it.", "Coordinates of k are in the reciprocal axes of the conventional cell."], "structure": {"cell": {"a": 8.122, "b": 9.152, "c": 9.22, "alpha": 85.88, "beta": 65.59, "gamma": 86.96}, "sites": [["Pd", "1a", 0, 0, 0], ["C", "2i", 0.0098, 0.3421, 0.8006], ["C", "2i", 0.0197, 0.7889, 0.428], ["C", "2i", 0.1047, 0.2639, 0.644], ["C", "2i", 0.0945, 0.5148, 0.2081], ["C", "2i", 0.1861, 0.8711, 0.3102], ["C", "2i", 0.2505, 0.6879, 0.8697], ["C", "2i", 0.2565, 0.5271, 0.2509], ["C", "2i", 0.2968, 0.8016, 0.1494], ["C", "2i", 0.3356, 0.7811, 0.7133], ["C", "2i", 0.386, 0.6514, 0.1618], ["C", "2i", 0.4069, 0.6793, 0.5753], ["C", "2i", 0.4849, 0.877, 0.7106], ["P", "2i", 0.1423, 0.7889, 0.0513], ["H", "2i", -0.0001, 0.4375, 0.2951], ["H", "2i", 0.0594, 0.1386, 0.4767], ["H", "2i", 0.0615, 0.6962, 0.4872], ["H", "2i", 0.1129, 0.3656, 0.8427], ["H", "2i", 0.1446, 0.9813, 0.2824], ["H", "2i", 0.1403, 0.4633, 0.0939], ["H", "2i", 0.1413, 0.6246, 0.8669], ["H", "2i", 0.1821, 0.1701, 0.6671], ["H", "2i", 0.2039, 0.3374, 0.5562], ["H", "2i", 0.2086, 0.5373, 0.3791], ["H", "2i", 0.2282, 0.8529, 0.7019], ["H", "2i", 0.2775, 0.885, 0.368], ["H", "2i", 0.2982, 0.6164, 0.5714], ["H", "2i", 0.3323, 0.4225, 0.227], ["H", "2i", 0.3509, 0.6087, 0.8812], ["H", "2i", 0.4037, 0.8774, 0.0774], ["H", "2i", 0.4099, 0.1884, 0.2675], ["H", "2i", 0.4321, 0.959, 0.8006], ["H", "2i", 0.4745, 0.6204, 0.041], ["H", "2i", 0.4773, 0.6657, 0.2197], ["H", "2i", 0.4724, 0.7404, 0.4608], ["H", "2i", 0.45, 0.0649, 0.4059], ["H", "2i", 0.5067, 0.6008, 0.5886], ["Cl", "2i", 0.2044, 0.1538, 0.025]], "relaxed_in": "r²SCAN+rVV10", "starting_structure": "a measured one from the Crystallography Open Database"}, "values": {"band_gap_eV": 4.17, "gap_type": "direct", "valence_top_at": "zone-boundary point k = (0.5, 0, 0.5)", "conduction_bottom_at": "zone-boundary point k = (0.5, 0, 0.5)", "least_direct_gap_eV": 4.17, "band_gap_with_spin_orbit_eV": 4.13}, "ground_state": {"method": "r²SCAN+rVV10", "program": "dft", "energy_above_hull_meV_per_atom": 54, "band_gap_eV": 2.98, "magnetic_order": "none"}, "notes_on_the_results": {"notes": ["The conduction bands are as low at a point near k = (0.27, −0.17, 0.38), to within 0.01 eV.", "The gap with spin–orbit coupling is HSE06's, less the 0.04 eV that the coupling takes from the gap in r²SCAN on this structure."]}, "run_times": {"this_property": ["HSE06 single point with band energies (75 atoms, 18 k-points, bands at 8 k-points): 42 s on 32 vCPUs (Intel Xeon).", "r²SCAN single point, 2 runs (75 atoms): 19 s (3×3×3 k-mesh) and 35 s (64 k-points) on 16 vCPUs (Intel Xeon).", "r²SCAN single point with band energies, 2 runs (75 atoms, 3×3×3 k-mesh): 25 s (bands at 37 k-points) and 47 s (bands at 107 k-points) on 16 vCPUs (Intel Xeon).", "r²SCAN+SOC single point with band energies (75 atoms, 3×3×3 k-mesh, with a search for the band edges over many further k-points): 74 s on 16 vCPUs (Intel Xeon).", "Together these used 76 vCPU-minutes.", "Of these, the runs added for a study of the band edges with spin–orbit coupling (methods run: r²SCAN, r²SCAN+SOC) used 53 vCPU-minutes.", "A calculation may also rest on runs that weren't added for it."]}}